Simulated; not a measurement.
{"formula": "ZnGeAs2", "space_group": "I-42d", "property": "relaxed structure and ground state", "method": {"name": "LAK", "program": "VASP 6.6.1", "in_general": "The crystal is relaxed with density functional theory in VASP, a plane-wave PAW code, using LAK, a meta-GGA functional, with spin. DFT starts from a learned potential's guess (PET-MAD or PET-OMat) where that lies near the starting structure, and from the starting structure too where the guess goes far. A few collinear magnetic orders are tried wherever a moment survives, and the relaxation keeps the starting symmetry unless such an order lowers it. All this is at 0 K, for perfectly ordered crystals, without zero-point energy, spin–orbit coupling, a Hubbard U or long-range dispersion forces. VASP gives the energies, forces and stresses, and our own optimiser moves the atoms and the cell, with the stress corrected for the finite cutoff."}, "values": {"volume_Å3_per_atom": 23.78, "density_g_per_cm3": 5.03, "formation_energy_eV_per_atom": -0.25, "band_gap_eV": 0.64, "least_direct_gap_eV": 0.64, "magnetic_order": "none"}, "structure": {"cell": {"a": 5.774, "c": 11.409}, "sites": [["Zn", "4a", 0, 0, 0], ["Ge", "4b", 0, 0, 0.5], ["As", "8d", 0.2522, 0.25, 0.125]], "relaxed_in": "LAK", "starting_structure": "a measured one from the Crystallography Open Database", "before_relaxation": {"space_group": "I-42d", "cell": {"a": 5.67, "c": 11.15}, "sites": [["Zn", "4a", 0, 0, 0], ["Ge", "4b", 0, 0, 0.5], ["As", "8d", 0.264, 0.25, 0.125]]}}, "measured": ["Measured at an unlisted temperature: a = 5.670 Å and c = 11.150 Å (Pfister, Acta Crystallographica 11, 221, 1958; COD 2310650). The relaxed volume is 6.1% larger. In the measured cell, the relaxed fractional coordinates put every atom within 0.07 Å of its measured place."], "notes_on_the_results": {"notes": ["Relaxed ZnGeAs₂: space group I-42d, 8 atoms in the primitive cell, 23.78 Å³ per atom, 5.03 g/cm³", "Neighbours: Zn has 4 As at 2.50 Å [ZnAs₄ tetrahedron]. Ge has 4 As at 2.48 Å [GeAs₄ tetrahedron]. As has 2 Ge at 2.48 Å and 2 Zn at 2.50 Å.", "Formation energy: −0.250 eV per atom, from hcp Zn (space group P6_3/mmc), Ge (space group Fd-3m) and grey As (space group R-3m).", "Magnetism: no moments survive from a start with parallel spins.", "Band gap (LAK): 0.64 eV, direct, at Γ."]}, "run_times": {"this_calculation": ["VASP, LAK single point, 3 runs (8 atoms): from 2.1 min (32 k-points, spin-polarised, light settings) to 2.8 min (5×5×5 k-mesh) on 4 vCPUs, summing to 7.3 min.", "The learned potential PET-OMat, finite-difference Hessian to precondition DFT's relaxation (8 atoms): 9 s on 4 vCPUs (AMD EPYC).", "VASP, LAK relaxation (8 atoms, 75 k-points, 4 steps): 4.8 min on 16 vCPUs (AMD EPYC).", "VASP, LAK single point with band energies (8 atoms, 5×5×5 k-mesh, bands at 73 k-points): 4.4 min on 16 vCPUs (AMD EPYC).", "Together these used 2.9 vCPU-hours."]}}